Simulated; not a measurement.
{"step": "Al(N(CH3)2)* + H* → Al* + HN(CH3)2*", "face": "NiAl(110)", "about": "Part of a network of reactions for the thermal atomic layer deposition of NiAl on itself. The slab was cut from the crystal at rev-vdW-DF2's lattice (a = 2.881 Å), and is 6.2 Å thick, with its lowest 50% of atoms held and Al and Ni outermost. In rev-vdW-DF2 it had the lowest surface energy of 8 endings of 5 low-index faces that aren't polar, each in its smallest cell, at chemical potentials midway between those of the film's equilibria with its two neighbouring solids. In rev-vdW-DF2's tests of this slab with Cl, CO and an adatom, a finer k-mesh than the energies' moved an energy of adsorption by up to 0.02 eV (1.2%), a wider cell (where the site was the same) by 0.01 eV (1.1%), and more held layers by 0.04 eV (2.9%), where the percentages are of those energies' mean size.", "method": "Plane-wave PAW DFT in our DFT code. rev-vdW-DF2 made the structures and vibrations, from starts that learned potentials proposed, and r²SCAN+rVV10, optB88-vdW and RPBE are single points on those structures. optB88-vdW is close kin to rev-vdW-DF2, so their agreement shows little, and RPBE has no dispersion, so it binds large fragments too weakly. A star marks what is adsorbed. Each fragment is alone in its cell on a clean face, where a film that grows is crowded and rough. Energies are electronic, with no zero-point energy unless they say so. The slab is Al32Ni32, with its lowest 32 atoms held, in a cell of 0.94 nm² by 25 Å, with a dipole correction. Its k-mesh is 2×2 shifted for structures and 3×3 for energies, which are extrapolated from a Gaussian smearing of 0.2 eV. Each energy had a search for lower electronic states. rev-vdW-DF2's also tested for a magnet, and the other methods have spin only where it found one. Wavenumbers are with the slab held still, so by the reduced mass the stretch of a bond to one of its atoms is too low, by up to about half where that atom is much the lighter. Reactants and products are each at their lowest found, and apart, from runs that aren't among those timed here. Atoms count as bonded within 1.22 times the sum of their covalent radii plus 0.1 Å, and hollows of different stacking aren't told apart.", "search": "The learned potential PET-MAD began 18 scans and 40 guesses with the bonds half made, and refined the lowest, which it also tried at 24 other places. Another learned potential climbed from 32 copies of the lowest tops. DFT tried 2 of the lowest paths, and a lower one may exist. Moves between sites and conformers are taken to be faster than the step. One calculator jumped between all these structures, which is the likely cause of any warning on its trajectory's energy.", "known_errors": ["Against 15 barriers of small molecules on Ru, Rh, Ir and NiAl, derived from measurements (three are those of functionals that match molecular beams, one of them RPBE), the mean absolute error was 0.41 eV (46% of the mean size) in rev-vdW-DF2, 0.50 (55%) in r²SCAN+rVV10, 0.35 (39%) in optB88-vdW and 0.16 (18%) in RPBE. On average rev-vdW-DF2 put the 7 from the gas 0.56 eV (77%) too low, the 5 splittings on the surface 0.29 eV (31%) too low and the 3 recombinations 0.28 eV (22%) too high. In rev-vdW-DF2, 29 differences between them of over 0.2 eV (0.87 on average) were 58% off, and 86% had the right sign. So rev-vdW-DF2 missed our pass mark (0.2 eV and 25%, with differences under 50% off and 85% right in sign). RPBE met it. Trends between faces are barely tested. No measured case had a halogen, a precursor or a large ligand, or was on Mo or a silicide.", "In all 26 whole reactions that were checked against tabulated enthalpies (of metal halides, carbonyls and RuO₄), all four methods put the way from the gaseous precursor to the film too far uphill, by a mean 1.6 to 1.9 eV a molecule (47% to 57% of the mean size). Their spread doesn't show this error, and how it's shared among the steps is unknown.", "A random 162 steps were searched again on PET-MAD alone, about three times as hard and from another seed. In rev-vdW-DF2 its top was over 0.1 eV lower (about 14% of a typical barrier) in 24, and that much higher in 11. Only 10 of the lower ones were converged saddles that lead to the products, and those were at most 0.5 eV lower.", "As a test of the program alone, VASP made r²SCAN+rVV10 single points on the same structures for 1099 steps of smaller fragments without spin. Its barriers differed from our DFT code's by a mean 0.004 eV (0.6% of their mean size), and by at most 0.03."], "outcome": "The top is a saddle that was converged on DFT's forces, with a negative curvature along its mode. DFT relaxations from its two sides gave the structures before and after it. Those could stop at 0.05 eV/Å, so either may be a shelf and no true minimum. It's the highest point of a path of several stages, not all of which DFT followed.", "top_above_the_reactants_eV": {"rev-vdW-DF2": 1.31, "r²SCAN+rVV10": 1.53, "optB88-vdW": 1.33, "RPBE": 1.62, "range": "0.31 eV, 21% of their mean size (0.22 eV without RPBE)"}, "reaction_energy_eV": {"rev-vdW-DF2": 0.62, "r²SCAN+rVV10": 0.88, "optB88-vdW": 0.58, "RPBE": 0.89, "range": "0.31 eV, 42% of their mean size (0.30 eV without RPBE)", "signs": "agree"}, "rates": {"about": "By transition-state theory, at kT/h over the highest in free energy of the top and the two sides, with no tunnelling, diffusion or count of equivalent paths. Where two fragments meet, a constant is per site, and is to be multiplied by both coverages. The adsorbate's atoms vibrate harmonically on a rigid slab, with imaginary modes and those under 50 cm⁻¹ raised to that, which understates the entropy of what is loosely bound.", "°C": [200, 300, 400], "forward": {"rev-vdW-DF2_zero_point_change_to_the_top_eV": -0.04, "rev-vdW-DF2_prefactor_over_the_top_at_300_°C_per_s": "1.6e+12", "log10_rate_constant_per_s": {"rev-vdW-DF2": [-1.4, 1.0, 2.7], "r²SCAN+rVV10": [-3.8, -0.9, 1.0], "optB88-vdW": [-1.6, 0.8, 2.6], "RPBE": [-4.7, -1.7, 0.4], "range": [3.3, 2.7, 2.3], "range_without_RPBE": [2.4, 1.9, 1.7]}}, "backward": {"rev-vdW-DF2_zero_point_change_to_the_top_eV": -0.22, "rev-vdW-DF2_prefactor_over_the_top_at_300_°C_per_s": "5.0e+12", "log10_rate_constant_per_s": {"rev-vdW-DF2": [7.7, 8.6, 9.3], "r²SCAN+rVV10": [8.0, 8.9, 9.5], "optB88-vdW": [7.1, 8.1, 8.9], "RPBE": [7.2, 8.3, 9.0], "range": [0.9, 0.8, 0.6], "range_without_RPBE": [0.9, 0.8, 0.6]}}}, "in_rev-vdW-DF2": {"apart": {"Al(N(CH3)2)*": "Al to 2 Al and 2 Ni", "H*": "H to 1 Al and 2 Ni", "Al*": "Al to 2 Al and 2 Ni", "HN(CH3)2*": "N to 1 Al"}, "along_the_path": {"before": {"eV_against_the_top_on_the_structures_mesh": -1.12, "parting_Al1–N6_Å": 1.78, "forming_N6–H11_Å": 4.09, "bonded": "Al to 2 Al and 2 Ni; H to 1 Ni"}, "top": {"eV_against_the_top_on_the_structures_mesh": 0.0, "parting_Al1–N6_Å": 1.96, "forming_N6–H11_Å": 1.5, "bonded": "Al to 2 Al and 2 Ni"}, "after": {"eV_against_the_top_on_the_structures_mesh": -0.91, "parting_Al1–N6_Å": 2.05, "forming_N6–H11_Å": 1.03, "bonded": "Al to 2 Al and 2 Ni"}}, "at_the_top": {"bonds_to_the_slab_Å": {"Al1–Ni(s)": [2.34, 2.39], "Al1–Al(s)": [2.68, 2.98]}, "own_bonds_Å": {"Al1–N6": 1.96, "C2–N6": 1.47, "N6–C7": 1.47}, "bader_charge_e": 0.7, "bader_charges_e": {"Al1": 1.3, "C2": 0.3, "N6": -1.24, "C7": 0.3}, "work_function_eV": {"clean": 4.89, "with_it": 3.77}, "d_band_centre_of_the_bonded_atoms_when_clean_eV": -1.53, "largest_move_of_a_slab_atom_Å": 0.24, "wavenumbers_cm-1": "1345i 67 86 109 134 154 173 202 240 247 313 367 509 864 881 1019 1032 1072 1122 1150 1205 1382 1406 1420 1429 1438 1447 2905 2908 2967 2971 2988 2995", "structure_Å": "Al1 0.00 0.00 1.75; C2 2.38 -0.96 3.28; H3 2.91 -0.22 2.67; H4 3.03 -1.84 3.40; H5 2.17 -0.53 4.27; N6 1.13 -1.36 2.61; C7 0.44 -2.43 3.35; H8 0.17 -2.09 4.37; H9 1.10 -3.31 3.43; H10 -0.48 -2.73 2.82; H11 1.62 -2.10 1.40; Al(s) 1.59 -0.86 -0.23; Al(s) -1.88 1.53 0.02; Ni(s) -1.04 -0.84 -0.17; Ni(s) 0.65 1.45 -0.03"}}, "run_times": ["a search for a fragment's poses with the learned potential PET-MAD (74 atoms): 457 s on 16 vCPUs (AMD EPYC).", "a search for a step's saddles with the learned potential PET-MAD (75 atoms): 2,025 s on 16 vCPUs (AMD EPYC).", "rev-vdW-DF2 search for a saddle and its ends in our DFT code, with the learned potential PET-MAD choosing the steps (75 atoms): 818 s on 16 vCPUs (AMD EPYC).", "rev-vdW-DF2 relaxation of a slab in our DFT code (64 atoms): 23 s on 16 vCPUs (AMD EPYC).", "rev-vdW-DF2 single point on a slab in our DFT code, with a search for lower electronic states, 3 runs (64 to 75 atoms): 12 to 372 s each on 16 vCPUs (AMD EPYC).", "r²SCAN+rVV10 single point on a slab in our DFT code, with a search for lower electronic states, 2 runs (64 to 75 atoms): 68 to 122 s each on 16 vCPUs (AMD EPYC).", "optB88-vdW single point on a slab in our DFT code, with a search for lower electronic states, 2 runs (64 to 75 atoms): 25 to 45 s each on 16 vCPUs (AMD EPYC).", "RPBE single point on a slab in our DFT code, with a search for lower electronic states, 2 runs (64 to 75 atoms): 17 to 44 s each on 16 vCPUs (AMD EPYC).", "searches for saddles and their ends with a learned potential, and not DFT (75 atoms): 19 s on one shared H100.", "rev-vdW-DF2 force constants of an adsorbate by finite differences in our DFT code, 2 runs (75 atoms): 374 to 576 s each on 16 vCPUs (AMD EPYC)."]}